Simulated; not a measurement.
{"formula": "C14H4N4O2S2", "space_group": "P2_1/c", "property": "refractive index and optical absorption", "method": {"name": "r²SCAN+rVV10 by independent particles, moved to HSE06's gap, without excitons, local fields, phonons or spin–orbit coupling", "program": "dft", "known_error": "In our tests on three crystals of molecules or rare-gas atoms the refractive index was 6 to 9% too high, partly because their relaxed cells are denser than the measured ones."}, "notes": ["Local fields, which are strong in a molecule or a molecular ion, would lower the index most along its bonds, and can halve the birefringence, though they hardly changed a carbonate's.", "The onsets rest on HSE06's gap, which is too narrow in such crystals, and leave out excitons, which lower a real edge and so take back much of that error, or reverse it. In our two tests, that gap lay 0.3 and 0.4 eV above the measured edge of absorption.", "Coordinates of k are in the reciprocal axes of the conventional cell."], "caution": "The crystal's structure or ground state is in some doubt; see the notes after the results.", "values": {"refractive_index_at_long_wavelengths": 2.17, "electronic_permittivity": 4.71, "refractive_index_at_589_nm": 2.45, "refractive_index_at_589_nm_by_polarisation": {"at 26° from a": 1.84, "at 36° from c": 2.59, "along b": 2.8}, "birefringence_at_long_wavelengths": 0.72, "birefringence_at_589_nm": 0.963, "abbe_number": null, "onset_of_direct_absorption_at_1_per_μm_eV": 2.62, "onset_above_band_gap_eV": 0.5, "onset_of_direct_absorption_at_10_per_μm_eV": 2.69, "direct_absorption_at_589_nm_per_μm": 0, "efficiency_of_an_ideal_solar_cell_0.5_μm_thick_by_direct_absorption_percent": 12.2}, "structure": {"cell": {"a": 3.691, "b": 9.544, "c": 16.48, "beta": 100.08}, "sites": [["C", "4e", 0.0429, 0.1377, 0.4652], ["C", "4e", 0.0769, 0.229, 0.9286], ["C", "4e", 0.102, 0.7039, 0.6552], ["C", "4e", 0.1601, 0.5361, 0.0837], ["C", "4e", 0.2119, 0.107, 0.5511], ["C", "4e", 0.3073, 0.6906, 0.2022], ["C", "4e", 0.3307, 0.5627, 0.166], ["H", "4e", 0.4406, 0.7122, 0.2651], ["H", "4e", 0.4878, 0.0209, 0.6998], ["O", "4e", 0.393, 0.1942, 0.5952], ["N", "4e", 0.0494, 0.5729, 0.681], ["N", "4e", 0.263, 0.1164, 0.9628], ["S", "4e", 0.2027, 0.5066, 0.3946]], "relaxed_in": "r²SCAN+rVV10", "starting_structure": "a measured one from the Crystallography Open Database"}, "ground_state": {"method": "r²SCAN+rVV10", "program": "dft", "energy_above_hull_meV_per_atom": 292, "magnetic_order": "none"}, "notes_on_the_results": {"notes": ["Every transition is moved up by 0.56 eV, which makes the least direct gap 2.15 eV, as in HSE06. The band gap in HSE06 is 2.11 eV, and without phonons nothing is absorbed between the two.", "The transition across r²SCAN+rVV10's least direct gap, at a point near k = (0, 0.22, 0), is weak: its Kane energy 2|p|²/m is 0.01 eV, as a mean over polarisations. That is summed over the 2 transitions within about 0.03 eV of the lowest. The first transition at that point whose mean Kane energy is 1 eV or more lies 0.88 eV higher.", "Direct absorption that is under 1 per μm, but can still matter in a thick piece, begins at the least direct gap of 2.15 eV.", "Some polarisation reaches 1 per μm at 2.55 eV, and at 2.69 eV all of them do, a spread of 0.15 eV. The first polarisation lies along b and the last at 31° from c, 90° apart.", "Up to 9 eV, the mean ε₂, smoothed by 0.1 eV, has 7 peaks, of which the lowest in energy and the most prominent are 7.2 at 3.0 eV, 4.5 at 4.2 eV, 5.3 at 4.8 eV and 2.4 at 6.4 eV.", "The mean index rises by 0.4337 from 656 to 486 nm, for an Abbe number of 3.3, which doesn't count, since the crystal absorbs at or near those wavelengths.", "Sunlight (AM1.5G) offers 12.2 mA/cm² above the band gap of 2.11 eV, of which a film 500 nm thick on a mirror, with no reflection at its front, absorbs 7.4. With only the radiative loss of a perfect absorber with that gap, a film's efficiency would be 12.2%.", "The remaining notes are on the crystal's structure and ground state.", "In our tests on crystals of molecules, so narrow a gap in r²SCAN+rVV10 was typically 25 to 40% narrower than HSE06's, which may itself be too narrow."]}, "run_times": {"this_property": ["HSE06 single point with band energies (52 atoms, 24 k-points, bands at 5 k-points): 43 s on 32 vCPUs (Intel Xeon).", "r²SCAN+rVV10 single point with independent-particle optics (52 atoms, 32 k-points, 237 bands, k·p interpolation between the k-points): 23 s on 16 vCPUs (AMD EPYC).", "r²SCAN+rVV10 single point with independent-particle optics (52 atoms, 32 k-points, 1 k-point for the optics, 69 empty bands): 21 s on 16 vCPUs (AMD EPYC).", "Together these used 35 vCPU-minutes."]}}